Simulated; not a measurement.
{"material": "amorphous SiO₂/largely crystalline HfO₂ with an oxide layer of 75% Sc and 25% Y", "family": "dipole layers between amorphous silica and largely crystalline hafnia", "design": {"dopant": "Y", "codopant": "Sc", "share": 75}, "added_cations_1e14_per_cm2": {"Sc": 5.44, "Y": 1.81}, "method": "Learned potentials made this structure. NEP89 quenched the two films, and PET-MAD relaxed them, and then, with every mass set to 25 u, melted the middle of the stack at 5000 K, held it at 3200 K for 4.5 ps, cooled it to 1400 K in 9 ps and then to 100 K, and relaxed it. r²SCAN at 500 eV (PAW, Γ point, dipole correction) then relaxed it for up to 12 steps, towards 0.12 eV/Å. Atoms tagged 0 stayed where the potentials put them, and those tagged 2 moved as one body. The undoped stacks' and crystalline oxides' values were calculated beforehand in the DFT code, with the same PAW files. A threshold shift is the vacuum step of a blank, which is the same stack with a layer of HfO₂, less this stack's.", "check_against_measurements": "This method missed its check: for six elements, differences between mean shifts were 0.32 V off, where 0.25 was allowed and predicting no change gives 0.44. That supports a large change's direction, and not its size. The other quantities are unchecked. Measured with Sc alone, in other stacks: −0.05 V for a whole film of its oxide, with fixed charge taken out (Adachi et al., ECS Transactions 11(4), 157, 2007). Measured with Y alone, in other stacks: −0.14 V for 0.1 nm of its oxide, and −0.22 V for 0.7 nm (Zheng et al., IEEE Transactions on Electron Devices, 2022).", "limits": "There is no silicon channel, gate metal or fixed charge, and the layer was put at the interface by hand. The potentials have no explicit long-range electrostatics. PET-MAD's energies favour large dipoles more than r²SCAN's do, so it probably exaggerates differences between layers. The slab's free faces can set its gap. The melt's height is fixed by an assumed volume for each oxide, which the added thickness mostly repeats.", "note": "This is one small glass. Its step scatters from glass to glass by 0.6 to 1.2 V, depending on the layer, so only the mean of many is a prediction. A state's shares are as the DFT code divides it among the atoms, and another division would give other shares.", "zero_of_the_shifts": "The blank only adds HfO₂ to HfO₂, which should shift nothing, yet its vacuum step lies 0.26 ± 0.05 V from that of the stack with no layer, for an unknown cause. So the zero of these shifts is unsure by about that much, and those from the blank were mostly more negative than the measured ones. This layer's mean shift is negative from the blank and positive from the stack with no layer, so the calculation doesn't show which way it moves a threshold.", "threshold_shift_of_all_cells_V": {"mean": -0.136, "standard_error": 0.066, "cells": 128, "mean_from_the_stack_with_no_layer": 0.129}, "r2SCAN": {"vacuum_step_hafnia_less_silica_eV": -1.005, "slab_gap_eV": 4.366, "highest_filled_state_shares": {"O": 0.95, "Si": 0.02, "Hf": 0.01, "Sc": 0.02, "Y": 0.0}, "lowest_empty_state_shares": {"O": 0.4, "Si": 0.0, "Hf": 0.54, "Sc": 0.03, "Y": 0.03}, "threshold_shift_V": 0.457, "largest_force_left_eV_per_angstrom": 0.096, "dopants": {"Sc": {"effective_coordination_number": 4.63, "oxygen_bond_angstrom": 2.062, "share_of_its_oxygens_on_Si": 0.54, "share_of_its_oxygens_on_Hf": 0.46}, "Y": {"effective_coordination_number": 5.08, "oxygen_bond_angstrom": 2.244, "share_of_its_oxygens_on_Si": 0.73, "share_of_its_oxygens_on_Hf": 0.45}}, "Si_O_Si_bridges": 40, "oxygens_on_one_Si": 16, "O_O_bonds": 0}, "structure_from_the_learned_potentials": {"cell_angstrom": [10.5, 10.5, 29.0], "elements": "O O Si Si O O O O O Si O O O Si Si Si O O Si O Si O O Si O Si O Si O O O O O O O Si Si O Si O Si Si Si O O O Si Si O Si O O O O Si O O Si O O O O O O Si O O O O O Si O Hf O O O O Hf Hf Hf O O O O O Hf O Hf O Hf O O O O Hf Hf O O Hf O O O Hf Hf Hf O O O O Hf O O Hf O O Hf Hf O O O O O O O O Hf O Hf O O O O Hf O O O Hf Hf O Hf O O Hf O Sc Sc Y O O Sc O Sc O O O Sc O Sc Y O O O O O", "tags": "01011100010100111110101100111011011000000010000101000001101110110101001122121222111121212111222212121112122211222112112212211112111212212221121211111111111111111111", "positions_angstrom": [[4.548, 9.423, 6.403], [9.898, 3.698, 9.365], [1.286, 8.733, 9.012], [1.93, 7.064, 15.007], [5.134, 0.809, 12.467], [4.205, 0.212, 10.129], [8.358, 1.677, 8.573], [8.595, 7.397, 7.866], [8.01, 4.345, 7.678], [5.017, 6.819, 10.211], [7.079, 8.586, 5.913], [2.105, 1.73, 10.674], [4.397, 6.359, 8.79], [4.321, 5.8, 7.293], [5.554, 0.188, 11.01], [2.653, 2.692, 14.4], [8.818, 8.473, 10.287], [1.544, 3.616, 13.66], [1.515, 5.056, 12.9], [0.946, 1.65, 8.555], [9.364, 7.289, 9.302], [2.76, 8.645, 8.324], [6.513, 1.218, 10.096], [7.974, 0.385, 14.993], [8.089, 6.135, 5.687], [7.242, 4.876, 6.333], [6.651, 9.593, 11.398], [3.559, 1.743, 9.994], [2.941, 3.171, 15.946], [6.336, 0.711, 5.431], [4.165, 7.81, 11.134], [6.493, 7.476, 9.886], [6.229, 2.314, 7.47], [8.853, 0.548, 16.406], [6.527, 2.987, 12.491], [0.662, 1.818, 6.944], [0.393, 9.435, 6.337], [3.767, 2.085, 8.405], [6.037, 2.273, 5.873], [2.039, 2.406, 6.368], [8.977, 3.139, 8.142], [6.831, 1.205, 8.471], [0.802, 0.957, 10.071], [0.237, 0.528, 6.038], [6.647, 10.227, 7.85], [4.456, 2.57, 5.732], [3.451, 2.866, 6.987], [7.392, 8.203, 11.027], [1.895, 8.942, 5.895], [5.014, 2.461, 12.444], [9.952, 2.892, 6.859], [6.951, 3.549, 5.361], [3.434, 4.455, 7.269], [9.718, 8.455, 5.744], [8.378, 7.651, 6.279], [4.354, 2.773, 10.982], [5.373, 5.6, 11.246], [3.227, 8.516, 6.75], [9.97, 1.238, 10.915], [2.956, 5.507, 12.471], [3.507, 8.678, 18.01], [3.613, 6.975, 6.423], [6.429, 0.659, 15.387], [8.807, 3.869, 11.745], [6.135, 9.835, 6.352], [9.009, 5.944, 10.172], [0.512, 7.299, 9.188], [7.494, 7.386, 12.431], [0.296, 9.447, 7.95], [5.799, 5.492, 6.727], [9.799, 4.604, 10.694], [1.213, 9.849, 10.178], [1.478, 0.111, 22.109], [5.313, 8.865, 21.63], [9.226, 7.093, 19.655], [0.11, 0.114, 23.582], [1.239, 7.309, 19.796], [9.315, 1.86, 23.21], [1.478, 7.111, 22.108], [9.315, 8.859, 23.212], [3.456, 6.5, 15.114], [0.977, 6.177, 13.999], [3.99, 0.113, 19.617], [9.205, 0.219, 19.375], [5.358, 7.114, 23.588], [7.643, 7.102, 18.247], [8.17, 0.11, 23.638], [4.96, 5.336, 19.59], [2.59, 1.861, 21.826], [10.16, 5.184, 19.382], [3.848, 3.656, 19.656], [5.873, 5.92, 14.055], [0.111, 7.114, 23.583], [8.17, 3.611, 23.636], [4.063, 8.859, 23.213], [6.727, 7.111, 22.114], [6.443, 3.625, 19.91], [0.063, 5.366, 21.625], [2.735, 0.132, 17.995], [7.838, 1.861, 21.826], [6.406, 8.929, 18.098], [6.613, 1.782, 17.932], [5.276, 5.623, 16.056], [1.478, 3.611, 22.109], [4.977, 8.791, 19.53], [8.169, 7.11, 23.639], [5.359, 0.113, 23.587], [7.839, 5.362, 21.825], [4.213, 2.922, 13.779], [5.231, 1.851, 19.55], [7.841, 8.86, 21.826], [5.359, 3.613, 23.588], [4.062, 5.36, 23.214], [1.2, 5.167, 18.114], [1.376, 1.835, 17.975], [4.063, 1.86, 23.215], [7.666, 0.004, 18.124], [6.46, 7.132, 19.974], [0.064, 8.865, 21.626], [5.312, 5.366, 21.631], [3.885, 7.008, 19.777], [0.11, 3.612, 23.581], [2.918, 3.612, 23.636], [1.846, 8.654, 14.545], [1.193, 7.202, 16.456], [0.079, 1.816, 19.542], [3.728, 5.426, 17.665], [6.728, 0.11, 22.115], [6.724, 7.058, 16.195], [1.169, 3.544, 19.989], [6.222, 5.492, 18.042], [2.918, 0.11, 23.637], [2.4, 6.982, 18.188], [0.063, 1.866, 21.624], [2.592, 8.861, 21.822], [6.513, 0.18, 19.978], [9.314, 5.361, 23.211], [6.726, 3.611, 22.114], [5.312, 1.866, 21.63], [2.534, 3.56, 18.058], [1.218, 0.072, 20.027], [2.917, 7.11, 23.636], [10.359, 8.903, 19.45], [2.59, 5.361, 21.824], [6.713, 7.983, 14.367], [5.102, 1.944, 16.182], [10.296, 9.11, 16.002], [2.376, 1.139, 14.117], [0.603, 4.977, 11.544], [8.4, 1.878, 11.923], [8.746, 5.387, 17.869], [4.298, 6.796, 12.892], [8.289, 9.265, 14.73], [6.016, 3.778, 16.198], [4.0, 1.965, 17.928], [7.438, 3.791, 18.058], [4.912, 8.602, 13.919], [3.422, 9.958, 14.418], [7.051, 5.124, 12.376], [8.958, 8.684, 17.722], [3.71, 0.17, 16.22], [8.519, 1.215, 13.727], [9.198, 3.289, 19.153], [0.973, 9.481, 17.777]]}, "structure_after_r2SCAN": {"cell_angstrom": [10.5, 10.5, 29.0], "elements": "O O Si Si O O O O O Si O O O Si Si Si O O Si O Si O O Si O Si O Si O O O O O O O Si Si O Si O Si Si Si O O O Si Si O Si O O O O Si O O Si O O O O O O Si O O O O O Si O Hf O O O O Hf Hf Hf O O O O O Hf O Hf O Hf O O O O Hf Hf O O Hf O O O Hf Hf Hf O O O O Hf O O Hf O O Hf Hf O O O O O O O O Hf O Hf O O O O Hf O O O Hf Hf O Hf O O Hf O Sc Sc Y O O Sc O Sc O O O Sc O Sc Y O O O O O", "tags": "01011100010100111110101100111011011000000010000101000001101110110101001122121222111121212111222212121112122211222112112212211112111212212221121211111111111111111111", "positions_angstrom": [[4.548, 9.423, 6.403], [9.907, 3.703, 9.334], [1.286, 8.733, 9.012], [1.897, 7.087, 14.798], [5.103, 0.832, 12.424], [4.211, 0.214, 10.092], [8.358, 1.677, 8.573], [8.595, 7.397, 7.866], [8.01, 4.345, 7.678], [5.04, 6.882, 10.157], [7.079, 8.586, 5.913], [2.104, 1.711, 10.676], [4.397, 6.359, 8.79], [4.321, 5.8, 7.293], [5.547, 0.193, 10.987], [2.554, 2.676, 14.232], [8.838, 8.51, 10.25], [1.471, 3.6, 13.458], [1.547, 5.046, 12.725], [0.946, 1.65, 8.555], [9.368, 7.303, 9.29], [2.76, 8.645, 8.324], [6.51, 1.24, 10.089], [7.968, 0.4, 14.803], [8.089, 6.135, 5.687], [7.242, 4.876, 6.333], [6.675, 9.639, 11.395], [3.545, 1.741, 9.977], [2.795, 3.188, 15.758], [6.336, 0.711, 5.431], [4.146, 7.848, 11.06], [6.479, 7.598, 9.808], [6.229, 2.314, 7.47], [8.835, 0.585, 16.202], [6.508, 3.028, 12.421], [0.662, 1.818, 6.944], [0.393, 9.435, 6.337], [3.767, 2.085, 8.405], [6.037, 2.273, 5.873], [2.039, 2.406, 6.368], [8.977, 3.139, 8.142], [6.831, 1.205, 8.471], [0.804, 0.945, 10.06], [0.237, 0.528, 6.038], [6.647, 10.227, 7.85], [4.456, 2.57, 5.732], [3.451, 2.866, 6.987], [7.402, 8.257, 10.967], [1.895, 8.942, 5.895], [5.005, 2.489, 12.384], [9.952, 2.892, 6.859], [6.951, 3.549, 5.361], [3.434, 4.455, 7.269], [9.718, 8.455, 5.744], [8.378, 7.651, 6.279], [4.347, 2.791, 10.928], [5.442, 5.668, 11.162], [3.227, 8.516, 6.75], [9.954, 1.231, 10.852], [3.022, 5.401, 12.325], [3.471, 8.672, 17.734], [3.613, 6.975, 6.423], [6.407, 0.604, 15.15], [8.837, 3.89, 11.705], [6.135, 9.835, 6.352], [8.974, 5.954, 10.136], [0.512, 7.299, 9.188], [7.508, 7.406, 12.34], [0.296, 9.447, 7.95], [5.799, 5.492, 6.727], [9.797, 4.628, 10.637], [1.224, 9.84, 10.183], [1.456, 0.099, 21.818], [5.291, 8.853, 21.339], [9.221, 7.071, 19.374], [0.088, 0.103, 23.291], [1.237, 7.317, 19.516], [9.294, 1.849, 22.918], [1.456, 7.099, 21.817], [9.294, 8.847, 22.921], [3.416, 6.52, 14.939], [0.983, 6.19, 13.773], [3.984, 0.102, 19.335], [9.183, 0.198, 19.125], [5.336, 7.102, 23.297], [7.636, 7.088, 17.98], [8.148, 0.099, 23.347], [4.945, 5.308, 19.317], [2.568, 1.849, 21.535], [10.133, 5.165, 19.095], [3.83, 3.632, 19.415], [5.84, 5.954, 13.9], [0.089, 7.102, 23.292], [8.148, 3.6, 23.345], [4.041, 8.848, 22.922], [6.705, 7.099, 21.823], [6.432, 3.614, 19.621], [0.041, 5.355, 21.334], [2.71, 0.133, 17.738], [7.816, 1.849, 21.535], [6.375, 8.917, 17.818], [6.57, 1.761, 17.647], [5.262, 5.608, 15.86], [1.456, 3.599, 21.818], [4.948, 8.77, 19.244], [8.148, 7.098, 23.348], [5.337, 0.101, 23.296], [7.817, 5.35, 21.534], [4.159, 2.9, 13.702], [5.204, 1.843, 19.267], [7.819, 8.848, 21.535], [5.337, 3.601, 23.297], [4.04, 5.349, 22.923], [1.175, 5.173, 17.847], [1.342, 1.812, 17.71], [4.041, 1.848, 22.924], [7.638, -0.019, 17.881], [6.439, 7.117, 19.692], [0.042, 8.854, 21.335], [5.29, 5.354, 21.34], [3.866, 6.987, 19.495], [0.088, 3.6, 23.29], [2.896, 3.6, 23.345], [1.825, 8.664, 14.314], [1.133, 7.22, 16.225], [0.038, 1.791, 19.259], [3.716, 5.391, 17.426], [6.706, 0.098, 21.824], [6.736, 7.046, 15.98], [1.141, 3.526, 19.694], [6.217, 5.47, 17.777], [2.896, 0.099, 23.346], [2.396, 6.957, 17.928], [0.041, 1.854, 21.333], [2.57, 8.85, 21.531], [6.501, 0.171, 19.696], [9.292, 5.349, 22.92], [6.705, 3.6, 21.823], [5.29, 1.854, 21.339], [2.484, 3.54, 17.83], [1.213, 0.063, 19.738], [2.895, 7.099, 23.345], [10.346, 8.894, 19.165], [2.568, 5.35, 21.533], [6.681, 8.044, 14.222], [5.093, 1.912, 15.94], [10.293, 9.146, 15.734], [2.281, 1.135, 13.915], [0.646, 5.027, 11.37], [8.368, 1.903, 11.788], [8.726, 5.367, 17.588], [4.269, 6.792, 12.788], [8.297, 9.293, 14.517], [5.979, 3.762, 15.936], [3.961, 1.969, 17.664], [7.43, 3.762, 17.772], [4.873, 8.614, 13.75], [3.391, 9.979, 14.166], [7.093, 5.161, 12.308], [8.939, 8.685, 17.462], [3.699, 0.182, 15.962], [8.526, 1.259, 13.571], [9.175, 3.263, 18.851], [0.939, 9.511, 17.498]]}, "run_times": ["melt and quench of 2 cells with the learned potential PET-MAD, 64 runs (164 atoms): 3,015 to 5,520 s each on 4 vCPUs (AMD EPYC, Intel Xeon).", "r²SCAN relaxation, 128 runs (164 atoms): 101 to 997 s each on 16 vCPUs (AMD EPYC, Intel Xeon).", "HSE06 single point, 4 runs (164 atoms): 421 to 898 s each on 16 vCPUs (AMD EPYC, Intel Xeon)."]}